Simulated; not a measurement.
{"reaction": "HfCl3(NHEt) → HfCl3 + NHEt", "what": "Loss of NHEt from trichloro(ethylamido)hafnium as a radical, in the gas", "ligands": {"NHEt": "ethylamido"}, "about": "Each species is calculated as one uncharged molecule in vacuum, in its lowest form found, whatever its form in a real solid, liquid or vapour. Molecules are chosen to fill series, and some have never been made.", "series": ["Loss of NHEt from MCl3(NHEt) as a radical, in the gas", "Loss of X from HfCl3X as a radical, in the gas"], "method": {"program": "The DFT code, in Gaussian basis sets, with all electrons and scalar relativity (X2C).", "structures": "Shapes, conformers and spins were searched with the learned potential OrbMol-v2. The lowest few of each spin were then relaxed in PBE0-D3(BJ), which also gave the harmonic vibrations. That used x2c-TZVPPall on C and H, and the energies' basis on other atoms.", "energies": "Single points on those structures, each with a search for lower electronic states, in x2c-TZVPPall (quadruple zeta from K on) with added diffuse functions, and with no counterpoise correction. Open shells are unrestricted, and so is a singlet where that lowers it. Each species has the spin that is lowest in ωB97M-V, which is the main method. ωB97M(2) is a double hybrid. Its second-order term can fail badly for a partly filled d shell, above all in the first row.", "CCSD(T)": "On restricted Hartree–Fock orbitals, in x2c-TZVPPall, plus MP2's change on going to x2c-QZVPPall with added diffuse functions. Hf to Hg instead have cc-pwCVTZ-PP and cc-pwCVQZ-PP, with core potentials. The valence is correlated, with any shells just under it, and the rest is frozen. It isn't extrapolated to a complete basis.", "thermal_terms": "An ideal gas at 1 bar, of rigid rotors with PBE0-D3(BJ)'s unscaled harmonic vibrations. The entropy of modes under about 100 cm⁻¹ is damped by Grimme's formula. Only one conformer counts, so entropies and free energies of floppy molecules are rough. All the methods share these terms, and the spin–orbit shift.", "charges_and_bond_orders": "Intrinsic charges and spin populations come from the DFT code's own form of intrinsic atomic orbitals, and bond orders are Wiberg–Mayer indices in similar orbitals.", "spin_orbit_coupling": "Its shift is that of self-consistent two-component PBE0, in a triple-zeta basis with spin–orbit core potentials on heavy atoms. A light degenerate radical has its first-order lowering instead, and a free F, Cl or Br atom has its hydride's shift plus that lowering (an atom's from the DFT code's built-in PBE atom)."}, "check_against_measurements": "This reaction counts as unchecked, as the check had too few cases like it. On 30 measured transition metals' bond enthalpies (nearly all to F, Cl or methyl, and none of them to Zr or Hf), ωB97M-V is off by a mean of 18 kJ/mol (4.8%), and passes the marks that were set beforehand.", "check_of_the_search": "Of 139 random reactions that were searched again, with 2.5 times the effort and other random starts, 0 of 263 species and 2 of 32 saddles came out over 4 kJ/mol lower. The largest fall in a barrier was 41 kJ/mol (13%). The reaction enthalpies moved by a mean of 0.1 kJ/mol (0.04%). That leaves out 1 whose repeat hadn't ended.", "products_less_reactants": {"enthalpy_at_298_K_kJ_per_mol": {"ωB97M-V": 421.9, "PBE0-D3(BJ)": 411.6, "r²SCAN-D4": 405.3, "ωB97M(2)": 429.6, "CCSD(T)": 429.8}, "agreement": "The 5 values agree on its sign. They span 25 kJ/mol, or 6% of ωB97M-V's.", "its_parts_kJ_per_mol": {"ωB97M-V electronic energy": 433.9, "spin–orbit shift": -0.5, "PBE0-D3(BJ) zero-point energy": -12.1, "heating to 298 K": 0.6}, "PBE0-D3(BJ)_entropy_at_298_K_J_per_mol_K": 167, "ωB97M-V_Gibbs_energy_at_1_bar_kJ_per_mol": {"298 K": 372, "500 K": 336, "700 K": 301}, "D3(BJ)_dispersion's_part_of_PBE0's_value_kJ_per_mol": 13.5}, "the_broken_bond_in_PBE0-D3(BJ)": {"ligand": "NHEt", "distances_Å": {"Hf–N": 1.971}, "bond_order": 1.15, "relaxed_force_constant_N_per_m": 380, "ligand's_intrinsic_charge_e": -0.22, "ligand's_Bader_charge_e": -0.5, "electronic_energy_to_part_the_unrelaxed_fragments_kJ_per_mol": 451, "their_relaxation_afterwards_kJ_per_mol": {"the rest": -21, "the ligand": -8}}, "ceilings_on_the_rate": {"method": "A rough ceiling, as no path was searched: the equilibrium constant, times the rate at which the two products would rejoin if every collision of hard spheres 5 Å across did so, and at most kT/h. A barrier to rejoining, a change of spin or the need to line up makes the real rate lower, perhaps by powers of ten. It's the forward rate alone, in the high-pressure limit, so a small molecule at a reactor's pressure can be far slower, and a surface far faster. The rates aren't checked against measurements, and an error of 10 kJ/mol changes one 8-fold at 300 °C. The methods share their entropies, whose error can be tenfold too, and isn't in the spread.", "200 °C": {"log10_of_the_rate_per_s": {"ωB97M-V": -27.9, "PBE0-D3(BJ)": -26.7, "r²SCAN-D4": -26.0, "ωB97M(2)": -28.7, "CCSD(T)": -28.7}, "spread_across_methods_in_powers_of_ten": 2.7, "in_ωB97M-V": {"set_by": "the products' parting", "ΔH_kJ_per_mol": 420, "log10_of_the_prefactor_of_exp(−ΔH/RT)_per_s": 18.5}}, "300 °C": {"log10_of_the_rate_per_s": {"ωB97M-V": -19.7, "PBE0-D3(BJ)": -18.8, "r²SCAN-D4": -18.2, "ωB97M(2)": -20.4, "CCSD(T)": -20.4}, "spread_across_methods_in_powers_of_ten": 2.2, "in_ωB97M-V": {"set_by": "the products' parting", "ΔH_kJ_per_mol": 419, "log10_of_the_prefactor_of_exp(−ΔH/RT)_per_s": 18.5}}, "400 °C": {"log10_of_the_rate_per_s": {"ωB97M-V": -14.0, "PBE0-D3(BJ)": -13.2, "r²SCAN-D4": -12.7, "ωB97M(2)": -14.6, "CCSD(T)": -14.6}, "spread_across_methods_in_powers_of_ten": 1.9, "in_ωB97M-V": {"set_by": "the products' parting", "ΔH_kJ_per_mol": 418, "log10_of_the_prefactor_of_exp(−ΔH/RT)_per_s": 18.4}}}, "species": [{"species": "HfCl3(NHEt)", "name": "trichloro(ethylamido)hafnium", "formula": "C2H6Cl3HfN", "spin": "singlet", "starts_relaxed": {"by the learned potential": 24, "by DFT, until clearly higher": 2}, "in_PBE0-D3(BJ)": {"bonds_to_the_centre": [{"ligand": "Cl", "count": 2, "distances_Å": {"Hf–Cl": 2.331}, "bond_order": 0.99, "relaxed_force_constant_N_per_m": 237, "ligand's_intrinsic_charge_e": -0.36}, {"ligand": "Cl", "count": 1, "distances_Å": {"Hf–Cl": 2.32}, "bond_order": 1.05, "relaxed_force_constant_N_per_m": 246, "ligand's_intrinsic_charge_e": -0.34}, {"ligand": "NHEt", "count": 1, "distances_Å": {"Hf–N": 1.971}, "bond_order": 1.15, "relaxed_force_constant_N_per_m": 380, "ligand's_intrinsic_charge_e": -0.22}], "angles_degrees": {"Cl–Hf–Cl": [109, 113], "Cl–Hf–N": [106, 107]}, "centre's_charge_e": {"intrinsic": 1.28, "Bader": 2.43}, "dipole_moment_D": 3.13, "highest_filled_level_eV": -7.69, "orbital_gap_eV": 6.18, "zero_point_energy_kJ_per_mol": 224.5, "entropy_at_298_K_J_per_mol_K": 456, "strongest_harmonic_infrared_bands_[cm⁻¹,km/mol]": [[378, 73], [387, 84], [514, 84], [633, 60], [1127, 64]], "atoms_Å": "Hf 0.000 0.000 0.000; Cl -0.940 -0.402 -2.095; Cl -0.716 2.081 0.768; Cl 2.307 -0.248 0.034; C -2.654 -2.909 0.931; C -2.173 -1.555 1.412; N -0.742 -1.361 1.217; H -2.443 -3.036 -0.133; H -3.729 -3.017 1.087; H -2.152 -3.713 1.475; H -2.705 -0.766 0.867; H -2.427 -1.408 2.467; H -0.188 -2.029 1.738"}}, {"species": "HfCl3", "name": "hafnium trichloride", "formula": "Cl3Hf", "spin": "doublet", "⟨S²⟩_in_ωB97M-V": 0.751, "starts_relaxed": {"by the learned potential": 16, "by DFT, until clearly higher": 5}, "in_PBE0-D3(BJ)": {"bonds_to_the_centre": [{"ligand": "Cl", "count": 3, "distances_Å": {"Hf–Cl": 2.307}, "bond_order": 1.06, "relaxed_force_constant_N_per_m": 251, "ligand's_intrinsic_charge_e": -0.33}], "angles_degrees": {"Cl–Hf–Cl": [120]}, "centre's_charge_e": {"intrinsic": 1.0, "Bader": 1.93}, "centre's_intrinsic_spin_population": 1.05, "dipole_moment_D": 0.0, "highest_filled_level_eV": -6.13, "orbital_gap_eV": 3.63, "zero_point_energy_kJ_per_mol": 8.3, "entropy_at_298_K_J_per_mol_K": 347, "strongest_harmonic_infrared_bands_[cm⁻¹,km/mol]": [[393, 173]], "atoms_Å": "Hf 0.000 0.000 0.000; Cl 0.525 -2.243 0.124; Cl -2.089 0.659 -0.722; Cl 1.567 1.585 0.594"}}, {"species": "NHEt", "name": "ethylaminyl radical", "formula": "C2H6N", "smiles": "CC[NH]", "spin": "doublet", "⟨S²⟩_in_ωB97M-V": 0.754}], "run_times": ["search over shapes, conformers and spins, with the learned potential OrbMol-v2, 3 runs (4 to 13 atoms): 13 to 55 s each on 4 vCPUs (AMD EPYC, Intel Xeon).", "PBE0-D3(BJ) relaxations and vibrations, in the DFT code (13 atoms): 202 s on 8 vCPUs (AMD EPYC).", "single points in four functionals, with PBE0's charges and bond orders, in the DFT code (13 atoms): 95 s on 8 vCPUs (AMD EPYC).", "PBE0-D3(BJ) relaxations and vibrations, in the DFT code, 2 runs (4 to 9 atoms): 27 to 500 s each on 4 vCPUs (AMD EPYC).", "single points in four functionals, with PBE0's charges and bond orders, in the DFT code, 2 runs (4 to 9 atoms): 35 to 69 s each on 4 vCPUs (AMD EPYC).", "PBE0 single points without and with spin–orbit coupling, in the DFT code (13 atoms): 9 s on 8 vCPUs (AMD EPYC).", "CCSD(T) in a triple-zeta basis, and MP2 in a quadruple-zeta one, in the DFT code (13 atoms): 256 s on 16 vCPUs (AMD EPYC).", "PBE0 single points without and with spin–orbit coupling, in the DFT code, 2 runs (4 to 9 atoms): 22 to 28 s each on 4 vCPUs (AMD EPYC).", "CCSD(T) in a triple-zeta basis, and MP2 in a quadruple-zeta one, in the DFT code, 2 runs (4 to 9 atoms): 43 to 118 s each on 8 vCPUs (AMD EPYC).", "PBE0-D3(BJ) single points of the two unrelaxed fragments, in the DFT code (4 atoms): 19 s on 4 vCPUs (AMD EPYC)."]}